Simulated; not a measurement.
{"formula": "V4Fe3Ru", "space_group": "P4/mmm", "property": "orbital make-up of the electronic states", "method": {"name": "r²SCAN, with Löwdin's projections of the states", "program": "our DFT code", "known_error": "In our tests on 61 crystals, our DFT code and VASP agreed within 0.05 eV on a centre and 1 point on a share nine times in ten, but another choice of orbitals often changes a share by 10 to 60% of itself, and typically moves a centre by 0.1 eV, or by 0.3 for an early metal's d and 0.7 for a metal's p."}, "notes": ["Our DFT code projects the states on free atoms' orbitals, made orthogonal by Löwdin's method, and our own script averages over energy, so counts and shares are approximate.", "A shell's centre is the mean energy of the middle 80% of its filled states, over all its element's atoms, and its marks are the means around their 10% and 90% points. Its count includes its share of the bonds, so a formally empty shell has one too.", "Energies are from the Fermi level, and states are counted down to −12 eV, or −17 for V 3d. A shell may have gaps between its marks, so its centre is a mean and needn't be a level. Weight in a distant band can pull a mark far out, and the centre too.", "Densities of states are of both spins, and are converged to about 5%, except beside narrow peaks and in dips. Those at the Fermi level are averaged over about 0.1 eV, so beside a steep edge they take in its tail.", "The rest of the states lies in shells that aren't named, such as most elements' outer s, or in no orbital, as between the atoms. Most metals' empty p shells aren't projected on, so their neighbours' counts and shares take in part of that weight.", "The remaining notes are on the crystal's structure and ground state.", "r²SCAN puts the magnetic metals Cr, Fe and Co too low in energy beside many of their compounds, so one that has been made can seem unstable, most of all where that element is among its competing phases.", "r²SCAN can give a metal moments that are too large, or that the real one lacks, and can choose the wrong order."], "structure": {"cell": {"a": 4.154, "c": 5.868}, "sites": [["V", "4i", 0, 0.5, 0.2461], ["Fe", "1a", 0, 0, 0], ["Fe", "1b", 0, 0, 0.5], ["Fe", "1c", 0.5, 0.5, 0], ["Ru", "1d", 0.5, 0.5, 0.5]], "relaxed_in": "r²SCAN", "starting_structure": "a calculated one from the Alexandria database"}, "values": {"filled_shells": {"V 3d": {"electrons_per_atom": 3.9, "centre_eV": -2.36, "lower_mark_eV": -4.5, "upper_mark_eV": -0.5}, "Fe 3d": {"electrons_per_atom": 6.7, "centre_eV": -2.83, "lower_mark_eV": -4.5, "upper_mark_eV": -1.0}, "Ru 4d": {"electrons_per_atom": 7.3, "centre_eV": -3.66, "lower_mark_eV": -5.0, "upper_mark_eV": -1.9}}, "states_at_the_fermi_level_per_eV_per_atom": 0.9, "mean_states_per_eV_per_atom_in_ranges_from_the_fermi_level": {"−1.5 to 0 eV": 0.84, "−0.3 to 0 eV": 0.86, "0 to 0.3 eV": 1.17, "0 to 1.5 eV": 1.41}, "shares_at_the_fermi_level_percent": {"V 3d": 63, "Fe 3d": 21, "Ru 4d": 5, "the rest": 11}, "states_at_the_fermi_level_per_eV_per_atom_of_its_element": {"V 3d": 1.14, "Fe 3d": 0.5, "Ru 4d": 0.33}}, "ground_state": {"method": "r²SCAN", "program": "our DFT code", "energy_above_hull_meV_per_atom": 117, "magnetic_order": "ferrimagnetic"}, "notes_on_the_results": {"notes": ["Within 1.5 eV of the Fermi level the density of states, per eV and atom and averaged over about 0.1 eV, is highest (1.72) at +1.35 eV. Within 1.5 eV of the Fermi level it is lowest (0.56) at −0.75 eV."]}, "run_times": {"this_property": ["Our DFT code, r²SCAN single point with density of states (8 atoms, 486 k-points, 2,816-point k-mesh for the density of states, spin-polarised): 26 s on 16 vCPUs (AMD EPYC)."]}}